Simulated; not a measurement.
{"material": "amorphous SiO₂/largely crystalline HfO₂ with an oxide layer of 75% Yb and 25% Sr", "family": "dipole layers between amorphous silica and largely crystalline hafnia", "design": {"dopant": "Yb", "codopant": "Sr", "share": 25}, "added_cations_1e14_per_cm2": {"Sr": 1.81, "Yb": 5.44}, "method": "Learned potentials made this structure. NEP89 quenched the two films, and PET-MAD relaxed them, and then, with every mass set to 25 u, melted the middle of the stack at 5000 K, held it at 3200 K for 4.5 ps, cooled it to 1400 K in 9 ps and then to 100 K, and relaxed it. r²SCAN in VASP at 420 eV (PAW, Γ point, dipole correction) then relaxed it for up to 12 steps, towards 0.12 eV/Å. Atoms tagged 0 stayed where the potentials put them, and those tagged 2 moved as one body. A threshold shift is the vacuum step of a blank, which is the same stack with a layer of HfO₂, less this stack's. The learned potential is poor for open 4f shells, so it melted Lu in place of Yb, and only the DFT relaxation tells the two apart. There Yb is trivalent, with its 4f electrons held in the core, so their levels are left out of the gap. Our DFT code has no PAW file of Eu, Gd or Yb with 4f in the core, so VASP calculated these cells. The undoped ones are our DFT code's.", "check_against_measurements": "This method missed its check: for six elements, differences between mean shifts were 0.32 V off, where 0.25 was allowed and predicting no change gives 0.44. That supports a large change's direction, and not its size. The other quantities are unchecked. Measured with Sr alone, in other stacks: the most negative of five caps of unknown dose (Kirsch et al., Applied Physics Letters, 2008), whose shifts were 0.25 to 0.6 V in size (Sivasubramani et al., VLSI Symposium 2007). No measured shift was compared for Yb.", "limits": "There is no silicon channel, gate metal or fixed charge, and the layer was put at the interface by hand. The potentials have no explicit long-range electrostatics. PET-MAD's energies favour large dipoles more than r²SCAN's do, so it probably exaggerates differences between layers. The slab's free faces can set its gap. The melt's height is fixed by an assumed volume for each oxide, which the added thickness mostly repeats.", "note": "This is one small glass. Its step scatters from glass to glass by 0.6 to 1.2 V, depending on the layer, so only the mean of many is a prediction. A state's shares are of its weight inside VASP's PAW spheres, and another division would give other shares.", "zero_of_the_shifts": "The blank only adds HfO₂ to HfO₂, which should shift nothing, yet its vacuum step lies 0.26 ± 0.05 V from that of the stack with no layer, for an unknown cause. So the zero of these shifts is unsure by about that much, and those from the blank were mostly more negative than the measured ones.", "threshold_shift_of_all_cells_V": {"mean": -0.468, "standard_error": 0.078, "cells": 127, "mean_from_the_stack_with_no_layer": -0.205}, "r2SCAN": {"vacuum_step_hafnia_less_silica_eV": -0.946, "slab_gap_eV": 3.746, "highest_filled_state_shares": {"O": 0.88, "Si": 0.0, "Hf": 0.07, "Yb": 0.05, "Sr": 0.0}, "lowest_empty_state_shares": {"O": 0.17, "Si": 0.0, "Hf": 0.72, "Yb": 0.0, "Sr": 0.11}, "threshold_shift_V": -0.109, "largest_force_left_eV_per_angstrom": 0.181, "dopants": {"Sr": {"effective_coordination_number": 5.18, "oxygen_bond_angstrom": 2.524, "share_of_its_oxygens_on_Si": 0.64, "share_of_its_oxygens_on_Hf": 0.45}, "Yb": {"effective_coordination_number": 5.0, "oxygen_bond_angstrom": 2.194, "share_of_its_oxygens_on_Si": 0.62, "share_of_its_oxygens_on_Hf": 0.58}}, "Si_O_Si_bridges": 40, "oxygens_on_one_Si": 17, "O_O_bonds": 0}, "structure_from_the_learned_potentials": {"cell_angstrom": [10.5, 10.5, 29.0], "elements": "O Si O O O Si Si Si Si O O Si O O Si O O Si O O O Si O O O O O Si Si Si O O O O O Si O Si O Si O O O Si Si O O O Si Si O O Si O Si O O O O O O Si O O Si O O O O O O Si Hf O O Hf O Hf O Hf O O Hf O Hf O O O O O Hf Hf Hf O O Hf O O O Hf O Hf O Hf O O O O Hf Hf Hf Hf O Hf O O O Hf O O O O O Hf O Hf O O O O Hf O O O O Hf O O O O O Hf O O Yb O Yb Yb Sr O O Sr O O O O Yb Yb O O O Yb O", "tags": "0001011010000111101011011110001101000101110000011001111010000110010101112222112111222211111122212211222211112211122221122121221111122111212222111111111111111111111", "positions_angstrom": [[9.705, 2.914, 5.247], [5.353, 4.503, 6.658], [2.316, 9.972, 5.772], [8.04, 0.306, 11.756], [0.91, 6.389, 7.588], [7.204, 5.855, 11.967], [4.825, 9.974, 11.537], [0.956, 6.766, 5.989], [2.4, 8.569, 10.898], [6.154, 0.969, 7.854], [7.594, 1.298, 5.685], [10.492, 2.656, 8.398], [0.578, 3.699, 7.302], [4.033, 8.551, 11.151], [4.967, 3.408, 9.527], [1.758, 7.41, 9.962], [2.025, 10.005, 10.247], [9.18, 1.547, 6.024], [5.483, 10.29, 10.088], [6.654, 5.392, 6.279], [3.991, 4.022, 10.735], [2.174, 8.669, 14.201], [1.204, 1.643, 8.776], [3.939, 5.593, 14.774], [5.779, 5.279, 12.491], [6.214, 3.014, 10.448], [8.128, 4.573, 11.403], [7.882, 5.614, 7.284], [3.874, 9.891, 6.309], [2.011, 6.292, 8.773], [8.014, 6.663, 13.103], [6.959, 6.742, 10.57], [5.508, 2.968, 6.141], [1.624, 2.917, 11.435], [10.183, 0.298, 5.674], [0.75, 9.684, 6.237], [4.953, 0.424, 5.606], [8.163, 7.242, 9.565], [9.308, 1.839, 7.622], [2.365, 4.24, 10.973], [10.063, 0.23, 10.1], [2.264, 5.453, 12.049], [0.666, 5.363, 5.165], [6.073, 1.426, 6.288], [3.725, 6.947, 6.471], [9.153, 5.271, 6.44], [5.13, 4.514, 8.279], [1.93, 4.859, 9.495], [7.148, 0.012, 13.099], [10.303, 4.247, 5.981], [4.221, 5.457, 6.014], [9.801, 3.419, 9.657], [0.903, 0.111, 9.212], [3.728, 8.081, 14.159], [8.671, 4.542, 9.851], [3.804, 10.355, 7.873], [5.946, 9.525, 12.605], [2.442, 7.147, 5.535], [4.506, 8.368, 6.234], [0.769, 9.697, 7.871], [0.193, 8.203, 5.772], [3.963, 3.958, 14.966], [8.616, 8.68, 10.067], [7.91, 7.113, 7.935], [4.909, 0.551, 8.822], [2.002, 8.174, 12.394], [7.689, 4.542, 8.505], [4.223, 2.018, 9.104], [3.37, 6.848, 8.067], [4.078, 0.787, 12.106], [9.345, 6.091, 9.838], [9.184, 9.823, 11.12], [0.917, 6.496, 23.396], [0.909, 2.493, 21.828], [0.917, 5.019, 22.012], [4.415, 1.242, 23.408], [7.25, 3.527, 17.301], [0.495, 7.389, 16.351], [2.667, 5.345, 23.828], [9.539, 9.837, 18.15], [4.396, 3.484, 18.077], [7.811, 8.532, 18.061], [6.165, 3.905, 22.302], [6.167, 0.093, 23.835], [0.914, 1.238, 23.408], [7.913, 10.272, 22.014], [2.442, 8.727, 16.053], [0.326, 0.84, 17.828], [5.963, 7.372, 15.792], [9.679, 6.317, 19.612], [5.998, 4.645, 18.34], [4.379, 2.413, 19.774], [7.916, 6.494, 23.399], [4.412, 7.742, 21.821], [0.915, 10.274, 22.007], [1.447, 2.171, 16.551], [2.664, 2.535, 23.783], [7.91, 2.495, 21.823], [9.793, 9.212, 16.175], [6.266, 10.08, 18.378], [6.168, 7.785, 23.776], [7.915, 1.243, 23.407], [4.416, 10.27, 22.019], [2.665, 3.903, 22.307], [9.629, 8.937, 20.112], [2.731, 8.793, 20.081], [2.782, 3.59, 20.093], [4.465, 5.992, 17.883], [6.165, 9.156, 22.304], [9.664, 9.159, 22.292], [4.076, 7.255, 16.154], [2.627, 4.678, 18.183], [6.1, 0.512, 16.637], [4.416, 6.489, 23.403], [2.659, 7.788, 23.773], [9.658, 2.539, 23.784], [7.911, 7.744, 21.814], [0.9, 7.359, 19.824], [0.764, 8.486, 18.178], [9.666, 5.35, 23.826], [4.415, 5.018, 22.013], [6.378, 6.265, 19.547], [9.666, 7.79, 23.763], [4.405, 7.46, 19.632], [4.412, 2.491, 21.823], [2.664, 9.156, 22.299], [8.011, 0.565, 18.716], [6.028, 3.594, 20.075], [3.574, 3.197, 13.559], [6.114, 8.792, 20.143], [8.001, 7.458, 19.751], [9.667, 0.095, 23.824], [6.166, 5.343, 23.827], [9.315, 6.497, 16.067], [0.957, 7.553, 14.429], [6.908, 2.053, 15.803], [2.661, 0.093, 23.827], [2.844, 3.698, 16.103], [7.915, 5.022, 22.011], [0.918, 7.744, 21.81], [6.162, 2.536, 23.778], [9.664, 3.907, 22.307], [5.506, 3.459, 15.107], [4.48, 8.591, 17.934], [5.488, 2.963, 12.451], [2.015, 6.227, 16.987], [2.657, 9.829, 17.984], [2.216, 1.631, 12.986], [10.499, 6.747, 12.315], [6.652, 1.484, 13.643], [9.973, 9.205, 12.348], [9.208, 2.715, 18.458], [1.679, 10.184, 13.96], [8.805, 1.613, 15.762], [2.572, 6.24, 19.654], [4.699, 0.566, 19.199], [7.871, 7.677, 15.094], [9.97, 0.129, 14.599], [7.959, 9.737, 14.242], [2.933, 1.112, 17.054], [0.933, 3.628, 17.885], [3.949, 6.484, 12.784], [0.858, 1.931, 14.668]]}, "structure_after_r2SCAN": {"cell_angstrom": [10.5, 10.5, 29.0], "elements": "O Si O O O Si Si Si Si O O Si O O Si O O Si O O O Si O O O O O Si Si Si O O O O O Si O Si O Si O O O Si Si O O O Si Si O O Si O Si O O O O O O Si O O Si O O O O O O Si Hf O O Hf O Hf O Hf O O Hf O Hf O O O O O Hf Hf Hf O O Hf O O O Hf O Hf O Hf O O O O Hf Hf Hf Hf O Hf O O O Hf O O O O O Hf O Hf O O O O Hf O O O O Hf O O O O O Hf O O Yb O Yb Yb Sr O O Sr O O O O Yb Yb O O O Yb O", "tags": "0001011010000111101011011110001101000101110000011001111010000110010101112222112111222211111122212211222211112211122221122121221111122111212222111111111111111111111", "positions_angstrom": [[9.705, 2.914, 5.247], [5.353, 4.503, 6.658], [2.316, 9.972, 5.772], [7.998, 0.242, 11.653], [0.91, 6.389, 7.588], [7.255, 5.838, 11.933], [4.844, 9.838, 11.446], [0.956, 6.766, 5.989], [2.415, 8.549, 10.83], [6.154, 0.969, 7.854], [7.594, 1.298, 5.685], [10.492, 2.656, 8.398], [0.578, 3.699, 7.302], [4.048, 8.45, 10.972], [4.978, 3.409, 9.515], [1.705, 7.391, 9.946], [2.012, 9.994, 10.223], [9.18, 1.547, 6.024], [5.526, 10.242, 10.032], [6.654, 5.392, 6.279], [4.017, 4.054, 10.729], [2.345, 8.504, 14.11], [1.204, 1.643, 8.776], [3.904, 5.455, 14.622], [5.844, 5.238, 12.465], [6.237, 3.004, 10.41], [8.142, 4.532, 11.388], [7.882, 5.614, 7.284], [3.874, 9.891, 6.309], [2.011, 6.292, 8.773], [8.119, 6.664, 12.999], [6.981, 6.714, 10.534], [5.508, 2.968, 6.141], [1.685, 2.799, 11.323], [10.183, 0.298, 5.674], [0.75, 9.684, 6.237], [4.953, 0.424, 5.606], [8.208, 7.212, 9.558], [9.308, 1.839, 7.622], [2.361, 4.166, 10.909], [10.042, 0.246, 10.041], [2.195, 5.365, 11.987], [0.666, 5.363, 5.165], [6.073, 1.426, 6.288], [3.725, 6.947, 6.471], [9.153, 5.271, 6.44], [5.13, 4.514, 8.279], [1.961, 4.829, 9.441], [7.13, -0.107, 12.993], [10.303, 4.247, 5.981], [4.221, 5.457, 6.014], [9.808, 3.392, 9.665], [0.901, 0.118, 9.195], [3.915, 7.956, 13.957], [8.673, 4.508, 9.841], [3.804, 10.355, 7.873], [5.965, 9.37, 12.496], [2.442, 7.147, 5.535], [4.506, 8.368, 6.234], [0.769, 9.697, 7.871], [0.193, 8.203, 5.772], [3.932, 3.824, 14.859], [8.756, 8.588, 10.135], [7.91, 7.113, 7.935], [4.909, 0.551, 8.822], [2.054, 8.167, 12.328], [7.689, 4.542, 8.505], [4.22, 2.015, 9.124], [3.37, 6.848, 8.067], [4.042, 0.601, 12.018], [9.369, 6.041, 9.814], [9.226, 9.839, 11.095], [1.064, 6.041, 22.983], [1.055, 2.039, 21.415], [1.064, 4.564, 21.599], [4.562, 0.787, 22.996], [7.379, 3.259, 17.049], [0.583, 7.228, 16.176], [2.813, 4.891, 23.415], [9.594, 9.589, 17.886], [4.45, 3.208, 17.753], [7.937, 8.25, 17.636], [6.311, 3.45, 21.889], [6.314, -0.361, 23.422], [1.06, 0.784, 22.995], [8.06, 9.818, 21.601], [2.639, 8.427, 15.928], [0.095, 0.731, 17.414], [6.188, 7.088, 15.534], [9.802, 6.039, 19.252], [6.039, 4.322, 17.968], [4.437, 2.017, 19.333], [8.062, 6.04, 22.986], [4.558, 7.288, 21.408], [1.062, 9.819, 21.594], [1.382, 1.998, 16.462], [2.81, 2.081, 23.37], [8.057, 2.041, 21.41], [9.874, 8.958, 15.894], [6.382, 9.732, 18.074], [6.314, 7.33, 23.363], [8.061, 0.789, 22.994], [4.563, 9.815, 21.607], [2.812, 3.449, 21.894], [9.638, 8.619, 19.75], [2.892, 8.396, 19.692], [2.869, 3.185, 19.764], [4.423, 5.709, 17.502], [6.311, 8.702, 21.891], [9.811, 8.705, 21.88], [4.363, 7.091, 15.896], [2.644, 4.365, 18.061], [6.141, 0.272, 16.397], [4.562, 6.035, 22.99], [2.805, 7.333, 23.361], [9.804, 2.085, 23.372], [8.057, 7.29, 21.401], [1.129, 6.969, 19.325], [0.89, 8.46, 17.945], [9.813, 4.896, 23.413], [4.561, 4.564, 21.6], [6.477, 5.934, 19.114], [9.812, 7.336, 23.351], [4.568, 7.06, 19.303], [4.558, 2.037, 21.41], [2.81, 8.701, 21.886], [8.046, 0.259, 18.481], [6.13, 3.193, 19.655], [3.591, 3.069, 13.439], [6.292, 8.409, 19.782], [8.151, 7.122, 19.35], [9.813, -0.359, 23.411], [6.312, 4.889, 23.414], [9.487, 6.276, 15.776], [1.224, 7.269, 14.308], [6.923, 1.853, 15.587], [2.807, -0.361, 23.414], [2.769, 3.582, 15.963], [8.061, 4.568, 21.598], [1.064, 7.29, 21.397], [6.309, 2.082, 23.365], [9.81, 3.452, 21.894], [5.484, 3.358, 15.043], [4.712, 8.287, 17.633], [5.541, 2.951, 12.404], [1.569, 6.033, 17.46], [2.904, 9.566, 17.807], [2.251, 1.483, 12.88], [10.558, 6.699, 12.246], [6.555, 1.349, 13.502], [10.091, 9.377, 12.356], [9.138, 2.449, 18.479], [1.838, 10.032, 14.023], [8.761, 1.446, 15.331], [2.86, 5.844, 19.571], [4.808, 0.137, 18.926], [8.081, 7.621, 15.012], [10.056, -0.004, 14.389], [7.983, 9.628, 14.098], [2.847, 1.081, 17.349], [0.899, 3.388, 17.792], [3.954, 6.324, 12.625], [0.908, 1.79, 14.528]]}, "run_times": ["melt and quench of 2 cells with the learned potential PET-MAD, 64 runs (163 atoms): 2,283 to 5,986 s each on 4 vCPUs (AMD EPYC, Intel Xeon).", "r²SCAN relaxation in VASP, 127 runs (163 atoms): 1,312 to 5,011 s each on 16 vCPUs (AMD EPYC, Intel Xeon).", "HSE06 single point in VASP, 4 runs (163 atoms): 970 to 1,998 s each on 16 vCPUs (AMD EPYC)."]}